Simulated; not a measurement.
{"formula": "CaAlF5", "space_group": "C2/c", "property": "point defect", "of": {"defect": "F vacancy", "site": ["F", "8f", 0.2219, 0.0188, 0.6139]}, "method": {"name": "DD-RSH-CAM supercell at one k-point, with the atoms held where r²SCAN left them after a search in PBEsol, and corrected for its size", "program": "VASP 6.6.1, with our DFT code for the band gap and the permittivities, and pydefect 0.10.1 for the correction", "known_error": "Seven anion vacancies' levels were 0.2 eV from measured ones on average."}, "notes": ["In our tests on seven alkali halides, DD-RSH-CAM's gap was within 0.45 eV of the measured one in five, and 0.8 and 1.3 eV too wide in the two fluorides. So this gap may be too wide, and levels may lie nearer one edge or both than is given.", "The remaining notes are on the crystal's structure and ground state.", "The gap of a halide in r²SCAN is typically 25 to 35% too narrow, by our tests."], "caution": "Some of these results are doubtful; see the notes after them.", "structure": {"cell": {"a": 8.722, "b": 6.311, "c": 7.324, "beta": 114.95}, "sites": [["Ca", "4e", 0, 0.4553, 0.25], ["Al", "4a", 0, 0, 0], ["F", "4e", 0, 0.0598, 0.25], ["F", "8f", 0.0123, 0.2836, 0.9725], ["F", "8f", 0.2219, 0.0188, 0.6139]], "relaxed_in": "r²SCAN", "starting_structure": "a measured one from the Crystallography Open Database"}, "values": {"host_band_gap_eV": 14.37, "stable_charges": [1, 0, -1], "transition_levels": [{"charges": "+1/0", "above_valence_band_eV": 10.78, "below_conduction_band_eV": 3.59}, {"charges": "0/-1", "above_valence_band_eV": 11.64, "below_conduction_band_eV": 2.73}]}, "ground_state": {"method": "r²SCAN", "program": "our DFT code", "energy_above_hull_meV_per_atom": 5, "magnetic_order": "none"}, "notes_on_the_results": {"notes": ["Charges from +1 to −1 were calculated, in a supercell of 70 atoms whose images lie 9.7 Å apart. There, at one mean-value k-point, away from Γ, VASP relaxed seven defect structures with PBEsol, and then, with r²SCAN, the best at each charge that the defect held. A relaxation stops, often at its first step in the second functional, once it is predicted to gain under 4 meV more in the first or 8 meV in the second, and that gain is counted. One that runs out of steps may have up to 50 meV left. The size correction (after Kumagai and Oba) uses a static permittivity of 4.4 to 6.6 by axis. Of three sites it is on the one that is lowest at a charge of +1, by 0.39 and 0.55 eV in PBEsol. Its other charges were started only there, and on another site its levels may differ.", "VASP then ran DD-RSH-CAM on three of the defect's structures and on the perfect cell, with the atoms held. Those are the states that were stable in r²SCAN or might become so, and the hybrid hasn't tested any other charge. The valence-band top is the perfect cell's highest level, moved by r²SCAN's step from its k-point to the true top, and the gap of 14.4 eV is DD-RSH-CAM's by our DFT code. DD-RSH-CAM's share of exact exchange falls from 100% at short range to 51% at long range, which is the inverse of the crystal's electronic permittivity, and is half way between at 0.3 Å.", "As the Fermi level rises through the gap, the defect's charge goes from +1 to 0, then −1. (+1/0) lies 10.78 eV above the valence-band top and 3.59 eV below the conduction-band bottom. (0/−1) lies 11.64 eV above the valence-band top and 2.73 eV below the conduction-band bottom.", "Counting from the valence-band top, the study from r²SCAN's energies, in HSE06's gap of 9.6 eV, has (+1/0) at 7.13 eV; (0/−1) at 8.16 eV. That puts (+1/0) 2.50 eV and (0/−1) 1.48 eV below HSE06's conduction-band bottom.", "At a charge of +1, its nearest Al (at first 1.76 Å away) moves about 0.25 Å outwards. At a charge of 0, with one unpaired electron and 54% of the atoms' spin on one Al, its nearest Al (at first 1.76 Å away) moves about 0.05 Å inwards. At a charge of −1, its nearest Al (at first 1.76 Å away) moves about 0.35 Å inwards."]}, "run_times": {"this_property": ["Our DFT code, r²SCAN DFPT permittivity and Born charges with their ground state (14 atoms, 60 k-points, further k-points of its own for the field's response): 8 s on 16 vCPUs (AMD EPYC).", "Our DFT code, RPA@r²SCAN dielectric matrix at one q-point with its ground state (14 atoms, 4 k-points, 762 empty bands, 150 eV screening cutoff): 21 s on 16 vCPUs (AMD EPYC).", "Our DFT code, DD-RSH-CAM single point (14 atoms, 32 k-points): 38 s on 16 vCPUs (AMD EPYC).", "Our DFT code, DD-RSH-CAM's screened stand-in single point with band energies (14 atoms, 32 k-points, bands at 2 k-points): 38 s on 16 vCPUs (AMD EPYC).", "Our DFT code, r²SCAN single point (14 atoms, 60 k-points): 7 s on 4 vCPUs (AMD EPYC).", "Our DFT code, HSE06 single point with band energies (14 atoms, 32 k-points, bands at 2 k-points): 44 s on 16 vCPUs (AMD EPYC).", "Our DFT code, r²SCAN single point with band energies (14 atoms, 100 k-points, bands at 4 k-points): 11 s on 4 vCPUs (AMD EPYC).", "Our DFT code, r²SCAN DFPT Γ-point phonons, permittivity and Born charges with their ground state (14 atoms, 60 k-points, further k-points of its own for the field's response): 19 s on 16 vCPUs (AMD EPYC).", "pydefect, finite-size charge corrections, 8 runs: 2 to 3 s each on 4 vCPUs, summing to 17 s.", "Its runs, timed or not, include those on the perfect crystal, and the semilocal search for the defect's structures."]}}